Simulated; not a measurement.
{"formula": "Sr3Si2As4", "space_group": "C2/c", "property": "relaxed structure and formation energy", "method": {"name": "r²SCAN+rVV10", "program": "dft", "known_error": "On compounds with a large volume per atom in our tests, it missed measured formation enthalpies by 0.06 eV per atom and volumes by 1.7% on average. Its competing phases and elements may have used one too. Put on one zero, their energies agreed within 0.13 meV per atom in nine of ten, but about one magnetic run in fifty ended in another state."}, "notes": ["A learned potential took the relaxation's first steps, and DFT finished it. No distortion of lower symmetry was looked for, except any that an order of spins or orbitals brings, so the crystal may be unstable against one.", "The hull is built from a list of measured and predicted phases of these elements, in the same method. Most of those were relaxed by a learned potential and then loosely by DFT, which in a few left the potential's cell as it was.", "A label such as Sr1 counts that element's sites, in the structure's order.", "Our list of phases has no other structure of this formula, so none was compared.", "The gap in r²SCAN+rVV10 is typically 20 to 30% too narrow, by our tests."], "values": {"formation_energy_eV_per_atom": -1.01, "energy_above_hull_meV_per_atom": 0, "cohesive_energy_eV_per_atom": 4.09, "band_gap_eV": 1.17, "gap_is_direct": true, "least_direct_gap_eV": 1.17, "density_g_per_cm3": 4.27, "volume_Å3_per_atom": 26.73, "magnetic_order": "none", "dimensions_of_bonding": 3, "is_polar": false, "nearest_neighbours_Å": {"Si–As": 2.33, "Sr–As": 3.1}, "neighbours": {"Sr1": "6 As (2 at 3.12, 2 at 3.15 and 2 at 3.17 Å) [SrAs₆ octahedron, angles 80 to 97°]", "Sr2": "6 As (2 at 3.14, 2 at 3.16 and 2 at 3.31 Å) [SrAs₆ octahedron, angles 87 to 96°]", "Sr3": "6 As (2 at 3.10, 2 at 3.15 and 2 at 3.31 Å) [SrAs₆ octahedron, angles 79 to 103°]", "Si": "3 As (1 at 2.33, 1 at 2.40 and 1 at 2.41 Å) and 1 Si at 2.35 Å [SiAs₃, with angles of 99, 115 and 117°]", "As1": "1 Si at 2.33 Å and 5 Sr at 3.10 to 3.16 Å", "As2": "2 Si at 2.40 and 2.41 Å (81° apart) and 4 Sr (1 at 3.15, 1 at 3.17 and 2 at 3.31 Å)"}, "shortest_distances_of_other_pairs_Å": {"Sr–Si": 3.61}, "lowest_mixture_of_other_formulas": [{"formula": "Sr4SiAs4", "space_group": "P-43n", "share_of_atoms": 0.5, "formation_energy_eV_per_atom": -1.236, "structure_is_from": "the Materials Project"}, {"formula": "SrSiAs2", "space_group": "I-42d", "share_of_atoms": 0.444, "formation_energy_eV_per_atom": -0.757, "structure_is_by_analogy": true}, {"formula": "Si", "share_of_atoms": 0.056}], "energy_above_that_mixture_meV_per_atom": -55}, "measured": ["Measured at an unlisted temperature: a = 9.205 Å, b = 16.830 Å, c = 7.376 Å and β = 122.46° (Angewandte Chemie (German Edition) 92, 480, 1980; COD 1528461). The relaxed volume is 0.2% smaller. In the measured cell, the relaxed fractional coordinates put every atom within 0.01 Å of its measured place.", "Measured: volume 26.78 Å³/atom (diffraction)."], "structure": {"cell": {"a": 9.197, "b": 16.824, "c": 7.373, "beta": 122.49}, "sites": [["Sr", "4e", 0, 0.0582, 0.25], ["Sr", "4e", 0, 0.5655, 0.25], ["Sr", "4e", 0, 0.8136, 0.25], ["Si", "8f", 0.1514, 0.3209, 0.3441], ["As", "8f", 0.245, 0.4334, 0.2523], ["As", "8f", 0.2467, 0.1968, 0.2816]], "relaxed_in": "r²SCAN+rVV10", "before_relaxation": {"source": "a measured one from the Crystallography Open Database", "space_group": "C2/c", "cell": {"a": 9.205, "b": 16.83, "c": 7.376, "beta": 122.46}, "sites": [["Sr", "4e", 0, 0.0579, 0.25], ["Sr", "4e", 0, 0.5656, 0.25], ["Sr", "4e", 0, 0.8138, 0.25], ["Si", "8f", 0.1511, 0.3204, 0.3433], ["As", "8f", 0.2449, 0.4332, 0.2519], ["As", "8f", 0.2468, 0.1971, 0.2829]]}}, "notes_on_the_results": {"notes": ["Through its 6 As, Sr1 shares edges with 9 Sr and 2 Si, and corners with 4 Sr (Sr–As–Sr 169 to 176°) and 4 Si. Through its 6 As, Sr2 shares edges with 9 Sr, and corners with 4 Sr (Sr–As–Sr 176°) and 8 Si. Through its 6 As, Sr3 shares edges with 8 Sr and 2 Si, and corners with 4 Sr (Sr–As–Sr 169 to 176°) and 6 Si. Through its 3 As, Si shares edges with 2 Sr and 1 Si, and corners with 9 Sr.", "The formation energy is relative to fcc Sr (ferromagnetic in r²SCAN+rVV10, unlike the real metal; the moments lower that metal by about 8 meV per Sr atom), diamond Si and grey As.", "The relaxed crystal is itself among the listed phases, one from the Materials Project, and the Materials Project or the COD lists a sample in its space group.", "No moments survive from a start with parallel spins.", "The band gap is direct, at Γ."]}, "run_times": {"relaxation_and_ground_state": ["r²SCAN+rVV10 single point, 2 runs (18 atoms): 10 s (90 k-points) and 11 s (3×3×3 k-mesh, spin-polarised) on 16 vCPUs (AMD EPYC).", "r²SCAN+rVV10 relaxation (18 atoms, 3×3×3 k-mesh, 6 steps): 9 s on 16 vCPUs (AMD EPYC).", "r²SCAN+rVV10 single point with band energies, 2 runs (18 atoms, 3×3×3 k-mesh): 7 s (bands at 11 k-points) and 17 s (bands at 66 k-points) on 16 vCPUs.", "Together these used 14 vCPU-minutes."]}}